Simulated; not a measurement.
{"formula": "Gd3InO6", "space_group": "Cmc2_1", "property": "lattice thermal conductivity", "of": {"temperature_K": 600}, "method": {"name": "the phonons' Boltzmann equation with three-phonon, four-phonon and isotope scattering but none by spins, and wave-like tunnelling between branches, on forces from r²SCAN", "program": "The DFT code, phono3py 4.13 and FourPhonon 1.3, with our own scripts for the force constants", "known_error": "In our test of r²SCAN near 300 K on 7 crystals with such strongly damped phonons, it was typically a factor of 1.4 from the measured value, and mostly too low. None of those was a metal or a magnet, or held hydrogen."}, "notes": ["The crystal is taken as perfectly ordered, and any mixing of its elements on one kind of site, as in a solid solution, would usually lower the conductivity, and greatly if their masses differ widely.", "The conductivity is a mean over directions, for the perfect lattice as it is at 0 K, whether or not that survives to this temperature.", "The force constants were fitted to the forces in 70 randomly displaced supercells, with Born charges found by perturbation theory with PBEsol, on the crystal as relaxed in that.", "The forces are those of the antiferromagnetic state that was calculated, at 0 K. Heat that the spins carry is left out, and so is their scattering of phonons. That scattering would lower the lattice's part, above all where the spins are disordered. In our test at 300 K, MnF₂, MnO and MnTe, and NiO and Fe₂O₃ with a U, came out at 0.7 to 1.4 times their measured conductivities, but Cr₂O₃ at 3.4 times.", "The strongest bonds set the cubic forces' share, which says little of a loosely held atom.", "The carriers' medians are weighted by the heat that each mode carries, and that of the free path needn't be the product of the other two. These medians follow whichever modes still carry the heat, so more scattering can raise them.", "Branches are counted from the lowest at each wavevector.", "The phonons' mesh has 450 wavevectors, and a listed mode's share of the heat is that of all its equivalent wavevectors together. The modes nearest Γ also stand for the longer waves that the mesh misses, so their shares, and those of the lowest frequencies, depend on the mesh.", "Tunnelling between branches is in the conductivity, and is left out of the shares of the heat and of the medians.", "An element's sites are numbered in the order in which the structure lists them.", "The heat capacity and the diffusivity too are the vibrations' alone.", "Wavevectors q are in the reciprocal axes of the conventional cell.", "The remaining notes are on the crystal's structure and ground state.", "The gap in r²SCAN is typically 20 to 30% too narrow, by our tests.", "r²SCAN can choose the wrong magnetic order, or give one to a crystal that really has none."], "caution": "Some of these results are doubtful; see the notes after them.", "structure": {"cell": {"a": 9.037, "b": 11.318, "c": 5.633}, "sites": [["Gd", "4a", 0, 0.1014, 0], ["Gd", "8b", 0.1957, 0.3939, 0.0521], ["In", "4a", 0, 0.3166, 0.5689], ["O", "4a", 0, 0.2807, 0.2169], ["O", "4a", 0, 0.4734, 0.7641], ["O", "8b", 0.1604, 0.0176, 0.2757], ["O", "8b", 0.1635, 0.2347, 0.7705]], "relaxed_in": "r²SCAN", "starting_structure": "a calculated one from the Alexandria database"}, "values": {"conductivity_W_per_m_K": 2.3, "conductivity_by_axis_W_per_m_K": {"a": 2.0, "b": 2.1, "c": 2.7}, "isotopically_pure_conductivity_W_per_m_K": 2.3, "conductivity_in_100_nm_grains_W_per_m_K": 1.8, "conductivity_by_axis_within_one_100_nm_grain_W_per_m_K": {"a": 1.7, "b": 1.7, "c": 2.2}, "frequency_below_which_heat_is_carried_in_100_nm_grains_cm-1": {"50%": 55, "90%": 200}, "percent_of_heat_by_the_lowest_three_branches_in_100_nm_grains": 61, "lattice_thermal_diffusivity_mm2_per_s": 0.83, "isochoric_heat_capacity_MJ_per_m3_K": 2.73, "heat_carriers": {"median_free_path_nm": 20, "median_speed_km_per_s": 2.4, "median_lifetime_ps": 6.8, "percent_of_heat_capacity_that_carries_half_the_heat": 0.45}, "frequency_below_which_heat_is_carried_cm-1": {"50%": 46, "90%": 155}, "percent_of_heat_by_frequency_cm-1": {"0 to 50": 55, "50 to 100": 25, "100 to 150": 9, "150 to 200": 3, "200 to 250": 1, "250 to 300": 1, "300 to 350": 1, "over 350": 4}, "percent_of_heat_by_branch": {"1": 18, "2": 28, "3": 24, "4": 3, "5": 4, "6": 1, "7 to 60": 21}, "modes_that_carry_the_most_heat": [{"branch": 3, "at": "q = (0, 0, 1/9)", "equivalent_wavevectors": 2, "frequency_cm-1": 40, "speed_km_per_s": 6.0, "lifetime_ps": 23, "percent_of_heat": 5.6}, {"branch": 2, "at": "q = (0, 1/5, 1/9)", "equivalent_wavevectors": 4, "frequency_cm-1": 29, "speed_km_per_s": 3.2, "lifetime_ps": 28, "percent_of_heat": 3.3}, {"branch": 3, "at": "q = (0, 1/5, 1/9)", "equivalent_wavevectors": 4, "frequency_cm-1": 46, "speed_km_per_s": 5.2, "lifetime_ps": 11, "percent_of_heat": 3.3}, {"branch": 3, "at": "q = (0, 1/5, 0)", "equivalent_wavevectors": 2, "frequency_cm-1": 30, "speed_km_per_s": 5.0, "lifetime_ps": 22, "percent_of_heat": 3.2}, {"branch": 3, "at": "q = (1/5, 0, 0)", "equivalent_wavevectors": 2, "frequency_cm-1": 40, "speed_km_per_s": 5.2, "lifetime_ps": 14, "percent_of_heat": 3.0}, {"branch": 3, "at": "q = (1/5, 0, 1/9)", "equivalent_wavevectors": 4, "frequency_cm-1": 51, "speed_km_per_s": 4.9, "lifetime_ps": 9.4, "percent_of_heat": 2.8}, {"branch": 1, "at": "q = (1/5, 1/5, 1/9)", "equivalent_wavevectors": 8, "frequency_cm-1": 31, "speed_km_per_s": 2.6, "lifetime_ps": 16, "percent_of_heat": 2.3}, {"branch": 2, "at": "q = (1/5, 1/5, 0)", "equivalent_wavevectors": 4, "frequency_cm-1": 27, "speed_km_per_s": 2.8, "lifetime_ps": 23, "percent_of_heat": 2.1}], "heat_capacity_weighted_anharmonic_linewidth_percent_of_frequency": 4.8, "cubic_forces_at_classical_thermal_displacements_percent_of_harmonic": 24, "four_phonon_percent_of_heat_carrying_phonons_scattering": 12, "tunnelling_percent_of_conductivity": 24}, "ground_state": {"method": "r²SCAN", "program": "dft", "energy_above_hull_meV_per_atom": 45, "magnetic_order": "antiferromagnetic", "kind_of_order_is_decided_in_this_method": false}, "notes_on_the_results": {"notes": ["The conductivity would be 11% higher without four-phonon scattering, and unchanged in the relaxation-time approximation.", "Our own correction for the longest sound waves, which phono3py's mesh samples poorly, gives 12% of the conductivity.", "The grains' walls are taken to scatter every phonon. The conductivity in grains includes 0.56 W/(m K) of tunnelling, which was calculated again with the walls' scattering added to the modes' widths. The values by axis within one grain include tunnelling.", "Tunnelling isn't calculated again for the mean values without four-phonon scattering and with one isotope of each element, but is held at 0.56 W/(m K).", "By the fitted force constants, the lowest optical mode at Γ is 59 cm⁻¹, with 48% of its kinetic energy on Gd (43% on Gd2) and 46% on In; and the lowest mode of the waves that double the cell, at q = (1/2, 1/2, 0), is 52 cm⁻¹, with 47% of its kinetic energy on Gd (35% on Gd2 and 12% on Gd1), 41% on In and 12% on O. A mode can be low because its atoms are heavy, so these shares needn't show which atom is held most loosely.", "At 600 K its phonons are strongly damped. Heat then also shifts their frequencies, which is left out, and can change the value by a third or more.", "A separate calculation of its harmonic spectrum, by frozen waves, found no imaginary mode at its own wavevectors.", "The remaining notes are on the crystal's structure and ground state.", "Another structure of this formula, one from the Materials Project in space group R-3, lies 37 meV per atom below the crystal.", "The magnetic order is undecided, since the lowest states are too close to rank with confidence.", "The gap depends on the order: in r²SCAN and on the same k-points, another state, with a net moment of 7.0 μB per formula unit, has a gap that is 0.07 eV wider."]}, "run_times": {"this_property": ["Drawing of randomly displaced supercells: 3 s on 4 vCPUs (Intel Xeon).", "r²SCAN single point, 74 runs (spin-polarised): from 18 s (60 atoms, 4 k-points) to 1.8 min (100 atoms, 2×2×2 k-mesh) on 16 vCPUs, summing to 56 min.", "PBEsol single point (20 atoms, 36 k-points, spin-polarised): 37 s on 4 vCPUs (AMD EPYC).", "PBEsol single point (20 atoms, 180 k-points, spin-polarised): 30 s on 16 vCPUs (AMD EPYC).", "PBEsol relaxation (20 atoms, 36 k-points, spin-polarised, 6 steps): 18 s on 16 vCPUs (AMD EPYC).", "PBEsol single point with band energies, 2 runs (20 atoms, 180 k-points, spin-polarised): 33 s (bands at 10 k-points) and 57 s (bands at 77 k-points) on 16 vCPUs (AMD EPYC).", "PBEsol DFPT permittivity and Born charges with their ground state (20 atoms, 54 k-points, 360-point k-mesh for the field's response in a reduced basis, spin-polarised): 11 min on 16 vCPUs (AMD EPYC).", "phono3py and FourPhonon, phonon Boltzmann transport with three-phonon scattering and randomly sampled four-phonon processes, after a fit of force constants to given forces (20 atoms, 450 three-phonon q-points): 7.2 min on 16 vCPUs (Intel Xeon).", "Together these used 20 vCPU-hours."]}}